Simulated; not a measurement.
{"film": "Mo", "face": "Mo(111)", "precursor": "MoCl5", "co_reactants": ["CH3OH"], "about": "A calculated cycle of thermal atomic layer deposition (ALD), in growth on one face of the film itself, so it says nothing of nucleation on another material. Its values are calculated, and use a measurement only where they say so. The precursor and the process may never have been tried, and volatility wasn't calculated. * marks an adsorbed species, (g) a gas and (s) a solid. Formulas show which atoms are joined, and no multiple bonds.", "caveat": "In rev-vdW-DF2's tests of this slab with Cl, CO and an adatom, a finer k-mesh than the energies' moved an energy of adsorption by up to 0.03 eV (1.5%), a wider cell (where the site was the same) by 0.010 eV (0.6%), and more held layers by 0.06 eV (3.7%), where the percentages are of those energies' mean size.", "series": ["Thermal ALD on Mo(111) with CH3OH, in which the metal's precursor changes", "Thermal ALD on Mo(111) from MoCl5, in which the co-reactant changes", "Thermal ALD from MoCl5 and CH3OH, in which the film or its face changes"], "conditions": "MoCl5 at 10 Pa for 2 s, then CH3OH at 100 Pa for 10 s, each followed by 5 s in vacuum.", "method": {"slab": "The slab was cut from the crystal at rev-vdW-DF2's lattice (a = 3.149 Å), and is 9.7 Å thick, with its lowest 50% of atoms held. In rev-vdW-DF2 its surface energy is 8% above that of the lowest face that was tried, (110).", "dft": "Plane-wave PAW DFT in our DFT code. Each adsorbed fragment and each step was calculated alone on a slab about 11 to 14 Å wide. Learned potentials proposed poses and paths, and rev-vdW-DF2 gave the structures and the adsorbates' harmonic vibrations. r²SCAN+rVV10, optB88-vdW and RPBE are single points on those. optB88-vdW is close kin to rev-vdW-DF2, so their agreement shows little. RPBE has no dispersion, and can leave a molecule unbound on those structures, which acts as a false barrier to its landing, so its kinetics means little for bulky precursors.", "network": "The steps were listed by rule: the loss of each ligand, the scissions of small fragments, chosen transfers of H and of ligands, and the ways to volatile products. A step outside that list may be faster. A metal complex or silane that any of our cycles doses is taken only in the pose in which it lands, even where a step makes it on the face. Some have a form that is lower by 0.2 to about 2 eV, so such a step can be far too slow. No step here joins C* to C2*, which can matter. ", "rates": "Harmonic transition-state theory, on the adsorbates' own modes less a saddle's lowest, with those under 50 cm⁻¹ raised to that, and ideal gases with their full entropy. There's no tunnelling, and equivalent paths count once. Diffusion and a molecule's landing in its adsorbed state are assumed to have no barrier. An atom joins or leaves a solid, with no barrier, as a bare adatom. On a flat face a lone one usually lies well above the solid, so the last ligand may leave more easily at a real step or island. A metal atom can also do so with one of the face's O, as at a kink, and in a further run with one halogen. Either can give etching, which may or may not be real. Where DFT's layers of a compound film's own elements, or of Al or Zn, gather into islands, atoms also pass straight between those and the solids, which can speed etching as well as growth, though a step's values are a lone adatom's. Other atoms first have to leave theirs.", "simulation": "Our own mean-field rate equations, with 15 sites a nm² and nothing fitted to measurements, ran from the clean face for up to 100 cycles. Residues can go on building up for thousands, so even a growth that isn't marked as still changing may later fall, or stop. By-products never return, one with a metal, Si or B but no C or H leaves no faster than its vapour pressure in that functional allows (where it isn't also a reactant, and the calculated solids and 100 Pa of O2 can make it up; RPBE's is often many powers of ten above the others', and can give false etching), and the face keeps its structure. In a cycle, residues stay on top and block the face, and a solid that their chemical potentials favour is only noted. The precursor was also run by itself, on the steps that all its cycles on this face share, and once more with its metal's carbides, nitrides, oxides and phosphides free to grow and one atomic layer of the film within reach. Any carbon of its own can also become graphite, with no barrier, in a third such run, and in no other. In those three its own O, and its N except on a nitride, are crowded as its other fragments are. No other solid has a surface of its own, so the model can miss the growth of an oxide that ends a real window. The cycles ended sooner only where they repeated exactly, or were very slow to integrate. Any others are marked as still changing if their deposit varied by over 5% plus 0.005 atoms a nm² in the last 30, unless they swing. A swing's mean can depend on the time steps. Bare foreign adatoms that are under 1e-20 a site name no solid, unless the face also holds islands of them, or bare carbon chains.", "crowding": "A fragment's binding weakens as in DFT's layers of it, or of one with the same two or more atoms other than H, and steeply beyond the densest, which a small cell can make too sharp for a large ligand. Any other, and NH3, is raised by the layer's spreading pressure times its van der Waals footprint, and if it's volatile by at most its binding. Any attraction in DFT's layers is left out, unless single atoms gather into islands. A gas with a calculated vapour pressure counts as volatile above 1e-4 Pa, a sharp switch that can itself start or stop the growth. Only this cycle's own layers lend their curves, so another cycle on this face may crowd the same fragment differently. A molecule that may lie on top of the layer takes almost no room, so one that evaporates slowly can pile up past a layer. A metal complex's saddle is raised as its reactants are, and any other by the mean of its two sides. There are no hydrogen bonds between unlike species, so NH3 and H2O are hindered too much. In 5678 of our rev-vdW-DF2 calculations of a fragment or a saddle in a layer of another, made after this rule was chosen, the mean rise was 0.52 eV, and 0.80 eV by this rule, whose mean error was 0.50 eV (77% of the rises' mean size). 40% of those layers were of O, CO, Cl or F, and 75% on pure metals. A full layer can jam, since a step's products need their whole size in it, which can give a false lack of growth. Growth can be very sensitive to those sizes: making one residue 7% smaller cut one cycle's a hundredfold, and giving fragments that differ only in H their own sizes, in place of one, moved some onsets by over 200 K, in several functionals alike. The model also assumes that H crowds only H, that bare metal atoms crowd only each other, that a co-reactant's own O, N, halogen, Si, B, Al or Zn species crowd only each other (but for O beside a halide or oxide precursor), and that all the rest crowd each other. In DFT's layers those groups do crowd each other. The assumption stands in for a real layer's defects and for reactions on top of it, so the groups' amounts can add up to more than a real face holds. One further run has a single group."}, "checks_against_measurements": ["This model missed our pass mark against published processes (70% of each outcome right, and temperatures within 50 K, better than guessing their median and 75% in order). So did an earlier version, whose cases guided its changes. It ran at its own doses, on flat faces, and is fitted to no case, but wasn't built blind to any. Growth counted, self-limited or not, at any temperature that the paper tried, unless one foreign solid stayed favoured. The figures are rev-vdW-DF2's. Its new cases are too few for a pass. Of 6 processes that grew the metal, it grew it in 3, but all of those are just old cases with one more dose. In 6 that grew an oxide or a nitride, it grew no metal, but nothing else either. For 7 precursors, its temperatures of decomposition were a mean 219 K from the published ones (42% of the absolute temperature; +162 K with its sign), or 120 K (23%; +40 K) if their carbon can become graphite, against 85 K for guessing their median. Many of the published ones are only upper bounds, and one is disputed. On the old cases, which are no test of the changes, it grew the metal in 19 of the 24 that did (RPBE in 4, and rev-vdW-DF2 in 2 if every adsorbate crowds every other), and wrongly in 3 of the 11 that didn't. It was off by 78 K (16%; +58 K) in 18 lowest reported temperatures of growth, against 47 K for guessing, and by 267 K (50%; +255 K) in 8 of decomposition, or 126 K (24%; +37 K) with graphite, against 86 K. Temperatures outside 50 to 650 °C count as those ends, and without graphite 9 of the 15 precursors didn't decompose below 650 °C. Most of the processes that grew the metal burn the ligands of Ru, Rh or Ir, and none confirms the model's growth from a chloride, or of a silicide or an aluminide.", "The model also missed our pass mark on published processes for Co, Cu, Ni, Pt, W and four nitrides, with no silicide or aluminide among them. They were listed beforehand, but the model was then changed after runs on closely related cycles, and a few weren't calculated. In rev-vdW-DF2 it grew the metal in 13 of 15 that did (7 if every adsorbate crowds every other, and 4 in RPBE), though two of those were only a Cu precursor's own decomposition. The count stayed at 13 until more of nitrogen's steps were added, which made it 14, but that came after these results had been seen, so the gain is no test. It grew the metal in just 2 of 12 more that had been set aside as poorer tests. It grew a conducting nitride in 2 of 10 that did, and only from 450 °C. Of 28 that gave an oxide, another nitride or nothing, it wrongly grew the conductor in 11 (4 with that crowding), and nothing in 14. With O₂ or O₃ as the only co-reactant, all 12 processes of Co, Cu, Ni and W really gave oxides, but it gave the metal in 7. It was off by a mean 122 K (23% of the absolute temperature; +89 K with its sign) in 11 lowest reported temperatures of growth, most of all on the nitrides, against 79 K for guessing their median. In 11 temperatures of decomposition, many only bounds and none on Cu or Ni, it was off by 264 K (51%; +264 K), or 135 K (26%; +84 K) with graphite, against 66 K. Those figures count as 650 °C the 2 that didn't grow below that, and the 7 that didn't decompose (1 with graphite).", "Against the tabulated enthalpies of 26 whole reactions of 12 precursors (halides, carbonyls and RuO₄), for each molecule of precursor, the mean absolute error was 1.57 eV (47% of the mean size) in rev-vdW-DF2, 1.59 (47%) in r²SCAN+rVV10, 1.94 (57%) in optB88-vdW and 1.76 (52%) in RPBE. Every one was too far uphill in every method, so the methods' spread doesn't show this error. VASP repeated three of them in all but RPBE, and was a further 0.05 to 0.36 eV uphill (2% to 13% of the error). In rev-vdW-DF2, 93 differences between them of over 0.3 eV (5.1 on average) were 15% off, and 95% had the right sign. So rev-vdW-DF2 missed our pass mark (0.5 eV and 15%). For 3 that burn two precursors' ligands, the mean absolute error was 5.53 eV (8.9% of the mean size) in rev-vdW-DF2, 4.46 (7.1%) in r²SCAN+rVV10, 5.67 (9.1%) in optB88-vdW and 4.88 (7.8%) in RPBE. So rev-vdW-DF2 missed our pass mark (the same).", "Against 15 barriers of small molecules on Ru, Rh, Ir and NiAl, derived from measurements (three are those of functionals that match molecular beams, one of them RPBE), the mean absolute error was 0.41 eV (46% of the mean size) in rev-vdW-DF2, 0.50 (55%) in r²SCAN+rVV10, 0.35 (39%) in optB88-vdW and 0.16 (18%) in RPBE. On average rev-vdW-DF2 put the 7 from the gas 0.56 eV (77%) too low, the 5 splittings on the surface 0.29 eV (31%) too low and the 3 recombinations 0.28 eV (22%) too high. In rev-vdW-DF2, 29 differences between them of over 0.2 eV (0.87 on average) were 58% off, and 86% had the right sign. So rev-vdW-DF2 missed our pass mark (0.2 eV and 25%, with differences under 50% off and 85% right in sign). RPBE met it. Trends between faces are barely tested. No measured case had a halogen, a precursor or a large ligand, or was on Mo or a silicide.", "Against 9 binding energies of H, O and small molecules on Ru, Rh and Ir, derived from measurements, the mean absolute error was 0.33 eV (29% of the mean size) in rev-vdW-DF2, 0.49 (43%) in r²SCAN+rVV10, 0.33 (29%) in optB88-vdW and 0.29 (25%) in RPBE. In rev-vdW-DF2, all of them were too strong. RPBE's error is mostly that of NH₃ and two alkanes, which it binds too weakly or not at all. In rev-vdW-DF2, 7 differences between them of over 0.2 eV (0.61 on average) were 25% off, and 100% had the right sign. So rev-vdW-DF2 missed our pass mark (0.2 eV and 25%, with differences under 50% off and 85% right in sign). Trends between faces are barely tested. No measured case had a halogen, a precursor or a large ligand, or was on Mo or a compound."], "this_network": {"fragments": 50, "steps": {"with a saddle": 69, "with no saddle on their lowest proposed path": 4, "with an estimated top": 3, "dropped, since a fragment of theirs falls apart by itself": 6}, "layers": 11}, "how_steps_are_given": "Each functional's list is the reaction energy and the barrier (electronic, in eV), and log10 of the rate constant per second at 200, 300 and 400 °C. All are for the bare face, and count from reactants that lie apart, so crowding changes them. A rate is the constant times each reactant's coverage, and a landing's is for one site at its dose's pressure. The bonds and the prefactor are rev-vdW-DF2's, and the prefactor goes with the electronic barrier at 300 °C. The lists of fastest steps rank only scissions, chosen transfers and desorption, and not additions or most other reverse steps, which may be faster.", "cycle": {"simulation": "rev-vdW-DF2's at 400 °C", "outcome": "etching, with solid C favoured", "route": "A closed route for one unit of film, which doesn't run at any useful rate. It's pieced together from the commonest steps in any of that simulation's cycles, with a preference for taking up a co-reactant and for ordinary by-products.", "net": {"reaction": "MoCl5(g) + 5/4 CH3OH(g) → Mo(s) + 5/4 CO(g) + 5 HCl(g)", "electronic energy, and free energy at 200, 300 and 400 °C with each gas at 1 bar, in eV": {"rev-vdW-DF2": [2.64, -0.39, -0.91, -1.44], "r²SCAN+rVV10": [3.01, -0.02, -0.54, -1.06], "optB88-vdW": [2.88, -0.16, -0.68, -1.2], "RPBE": [2.28, -0.76, -1.28, -1.8]}, "agreement": "The functionals agree on the sign at 300 °C, where they differ by up to 0.74 eV, or 87% of its mean size.", "by_other_methods": {"about": "Enthalpy at 298 K, partly from measurement. The gases and the solid's free atoms are in each method, in Gaussians, with rev-vdW-DF2's vibrations. The atoms condense by their elements' measured enthalpies of sublimation (CRC Handbook, 2000), and a compound forms from its elements in rev-vdW-DF2. It has no spin–orbit coupling, whose lowering of a heavy atom would put deposition further downhill. No rate or simulation uses it. Against the tabulated enthalpies of 12 reductions of gaseous halides and oxides by H₂, the mean absolute error was 0.46 eV (20% of the mean size) in ωB97M-V, 0.55 (23%) in ωB97M(2) and 0.35 (15%) in CCSD(T). So ωB97M-V missed our pass mark (0.5 eV and 15%). On the 26 reactions by which the slabs' methods were checked, the mean absolute error was 0.72 eV (21% of the mean size) in ωB97M-V, 0.85 (25%) in ωB97M(2) and 0.32 (9.4%) in CCSD(T). On the 3 that burn ligands, the mean absolute error was 1.68 eV (2.7% of the mean size) in ωB97M-V, 1.68 (2.7%) in ωB97M(2) and 0.32 (2.1%) in CCSD(T) (on the 1 that gave a value). No scored case had Rh or Ir.", "enthalpy_at_25_°C_eV": {"CCSD(T)": 0.17, "ωB97M-V": 0.17, "ωB97M(2)": 0.57}}}, "doses": [{"dose": "MoCl5", "sum": "MoCl5(g) → Mo(s) + 5 Cl*", "steps": [{"step": "MoCl5(g) → MoCl5*", "rev-vdW-DF2": [-6.95, 0.0, 3.7, 3.6, 3.6], "r²SCAN+rVV10": [-7.53, 0.0, 3.7, 3.6, 3.6], "optB88-vdW": [-6.86, 0.0, 3.7, 3.6, 3.6], "RPBE": [-4.98, 0.0, 3.7, 3.6, 3.6]}, {"step": "MoCl5* → MoCl2* + 3 Cl*, with no saddle by assumption", "note": "Many starts of MoCl5* fell apart as they relaxed on the learned potential PET-MAD, so the simulation lets it split and rejoin with no saddle, beside any path that has one. DFT didn't test that.", "reaction_energy_eV": {"rev-vdW-DF2": -2.93, "r²SCAN+rVV10": -3.2, "optB88-vdW": -2.94, "RPBE": -3.15}}, {"step": "MoCl2* → MoCl* + Cl*", "rev-vdW-DF2": [-0.03, 0.23, 10.2, 10.7, 11.0], "r²SCAN+rVV10": [-0.07, 0.24, 10.1, 10.6, 10.9], "optB88-vdW": [-0.03, 0.24, 10.2, 10.6, 10.9], "RPBE": [0.03, 0.34, 9.1, 9.7, 10.2], "bonds_at_the_saddle": "Mo–Cl 3.09 Å", "log10_prefactor": 12.7}, {"step": "MoCl* → Mo* + Cl*", "rev-vdW-DF2": [0.15, 0.39, 8.5, 9.2, 9.7], "r²SCAN+rVV10": [0.15, 0.41, 8.2, 9.0, 9.5], "optB88-vdW": [0.14, 0.39, 8.5, 9.2, 9.7], "RPBE": [0.24, 0.52, 7.1, 8.1, 8.7], "bonds_at_the_saddle": "Mo–Cl 3.20 Å", "log10_prefactor": 12.6}, {"step": "Mo* → Mo(s)", "reaction_energy_eV": {"rev-vdW-DF2": -0.21, "r²SCAN+rVV10": -0.24, "optB88-vdW": -0.19, "RPBE": -0.17}}]}, {"dose": "CH3OH", "sum": "5/4 CH3OH(g) + 5 Cl* → 5/4 CO(g) + 5 HCl(g)", "steps": [{"step": "CH3OH(g) → CH3OH*", "times": "5/4", "rev-vdW-DF2": [-0.91, 0.0, 5.2, 5.1, 5.1], "r²SCAN+rVV10": [-1.03, 0.0, 5.2, 5.1, 5.1], "optB88-vdW": [-0.93, 0.0, 5.2, 5.1, 5.1], "RPBE": [-0.39, 0.0, 5.2, 5.1, 4.9]}, {"step": "CH3OH* → CH3O* + H*", "times": "5/4", "rev-vdW-DF2": [-1.11, 0.43, 10.4, 10.8, 11.2], "r²SCAN+rVV10": [-1.26, 0.49, 9.7, 10.3, 10.7], "optB88-vdW": [-1.16, 0.43, 10.3, 10.8, 11.1], "RPBE": [-0.92, 0.54, 9.2, 9.9, 10.4], "bonds_at_the_saddle": "O–H 1.31 Å", "log10_prefactor": 14.6}, {"step": "CH3O* → HCHO* + H*", "times": "5/4", "rev-vdW-DF2": [-0.14, 0.64, 7.0, 7.9, 8.6], "r²SCAN+rVV10": [-0.19, 0.67, 6.7, 7.7, 8.3], "optB88-vdW": [-0.09, 0.74, 5.9, 7.0, 7.8], "RPBE": [-0.02, 0.81, 5.3, 6.5, 7.3], "bonds_at_the_saddle": "C–H 1.58 Å", "log10_prefactor": 13.6}, {"step": "HCHO* → HCO* + H*", "times": "5/4", "rev-vdW-DF2": [0.05, 0.55, 8.8, 9.6, 10.2], "r²SCAN+rVV10": [0.0, 0.57, 8.6, 9.5, 10.1], "optB88-vdW": [0.11, 0.61, 8.3, 9.2, 9.8], "RPBE": [0.05, 0.57, 8.6, 9.5, 10.0], "bonds_at_the_saddle": "C–H 1.63 Å", "log10_prefactor": 14.5}, {"step": "HCO* → CO* + H*", "times": "5/4", "rev-vdW-DF2": [-0.59, 0.1, 12.9, 12.9, 13.0], "r²SCAN+rVV10": [-0.62, 0.1, 12.9, 12.9, 13.0], "optB88-vdW": [-0.56, 0.15, 12.4, 12.5, 12.6], "RPBE": [-0.56, 0.12, 12.7, 12.8, 12.8], "bonds_at_the_saddle": "C–H 1.41 Å", "log10_prefactor": 13.8}, {"step": "CO* → CO(g)", "times": "5/4", "rev-vdW-DF2": [2.03, 2.03, -5.0, -1.3, 1.3], "r²SCAN+rVV10": [2.18, 2.18, -6.6, -2.6, 0.1], "optB88-vdW": [1.92, 1.92, -3.8, -0.3, 2.1], "RPBE": [1.42, 1.42, 1.5, 4.0, 5.8], "log10_prefactor": 16.6}, {"step": "Cl* + H* → HCl(g)", "times": "5", "note": "No minimum was found for HCl*, whose pieces stand for it.", "rev-vdW-DF2": [2.69, 2.69, -13.6, -8.6, -5.2], "r²SCAN+rVV10": [3.01, 3.01, -17.0, -11.4, -7.6], "optB88-vdW": [2.73, 2.73, -14.0, -9.0, -5.5], "RPBE": [2.17, 2.17, -8.0, -4.0, -1.3], "log10_prefactor": 15.0}]}]}, "competing_reactions": {"fastest_steps_of_each_reactant_and_ligand": {"MoCl5*": [{"step": "MoCl5* → MoCl4* + Cl*", "note": "Its lowest proposed path had no saddle. Any further barrier is the height of a pose on that path over the lowest one. In DFT further bonds parted beyond its top.", "rev-vdW-DF2": [-0.64, 0.0, 13.0, 13.1, 13.0], "r²SCAN+rVV10": [-0.69, 0.0, 13.0, 13.1, 13.1], "optB88-vdW": [-0.76, 0.0, 13.0, 13.0, 12.9], "RPBE": [-0.72, 0.0, 12.7, 12.6, 12.5], "log10_prefactor": 13.1}, {"step": "MoCl5* → MoCl2* + 3 Cl*, with no saddle by assumption", "values": "as above"}, {"step": "MoCl5* → MoCl5(g)", "rev-vdW-DF2": [6.95, 6.95, -54.8, -42.1, -33.2], "r²SCAN+rVV10": [7.53, 7.53, -61.0, -47.2, -37.5], "optB88-vdW": [6.86, 6.86, -53.8, -41.3, -32.5], "RPBE": [4.98, 4.98, -33.8, -24.8, -18.4], "log10_prefactor": 19.0}], "CH3OH*": [{"step": "CH3OH* → CH3O* + H*", "values": "as above"}, {"step": "CH3OH* → CH3OH(g)", "rev-vdW-DF2": [0.91, 0.91, 6.9, 8.4, 9.4], "r²SCAN+rVV10": [1.03, 1.03, 5.5, 7.3, 8.5], "optB88-vdW": [0.93, 0.93, 6.6, 8.2, 9.2], "RPBE": [0.39, 0.39, 12.4, 12.9, 13.1], "log10_prefactor": 16.3}, {"step": "CH3OH* → CH2OH* + H*", "rev-vdW-DF2": [-0.33, 0.81, 5.3, 6.5, 7.4], "r²SCAN+rVV10": [-0.47, 0.86, 4.8, 6.1, 7.1], "optB88-vdW": [-0.28, 0.88, 4.6, 5.9, 6.9], "RPBE": [-0.07, 0.92, 4.1, 5.6, 6.6], "bonds_at_the_saddle": "C–H 1.48 Å", "log10_prefactor": 13.7}]}, "the_precursor_alone": {"about": "One dose and purge of the precursor on the clean face at 400 °C, in rev-vdW-DF2's simulation.", "gases_given_off_less_taken_up_per_nm2": {"MoCl5(g)": -240, "MoCl4(g)": 240, "Cl2(g)": 120, "Cl(g)": 0.0062}, "left_on_each_nm2": {"Cl*": 2.2, "MoCl3*": 2.2, "Mo*": 0.97}, "doubt": "For its gases to leave at 400 °C, the model's crowding has to weaken their binding: MoCl4's by at least 3.0 eV and Cl2's by at least 3.8 eV. On a real face they may stay, or react in another way.", "one_of_its_routes": "MoCl5(g) → MoCl4(g) + 1/2 Cl2(g)", "steps": [{"step": "MoCl5(g) → MoCl5*", "values": "as above"}, {"step": "MoCl5* → MoCl4* + Cl*", "values": "as above"}, {"step": "MoCl4* → MoCl4(g)", "rev-vdW-DF2": [5.66, 5.66, -41.3, -31.0, -23.8], "r²SCAN+rVV10": [5.83, 5.83, -43.1, -32.5, -25.1], "optB88-vdW": [5.66, 5.66, -41.3, -31.0, -23.8], "RPBE": [3.8, 3.8, -21.5, -14.7, -9.9], "log10_prefactor": 18.7}, {"step": "2 Cl* → Cl2(g)", "times": "1/2", "note": "No minimum was found for Cl2*, whose pieces stand for it.", "rev-vdW-DF2": [5.98, 5.98, -48.2, -37.3, -29.6], "r²SCAN+rVV10": [6.59, 6.59, -54.7, -42.6, -34.2], "optB88-vdW": [6.04, 6.04, -48.9, -37.8, -30.1], "RPBE": [5.21, 5.21, -40.1, -30.6, -23.9], "log10_prefactor": 15.3}]}, "by_thermodynamics": {"about": "Each reactant's most favourable overall reaction by itself or with the film, whatever its rate, among the calculated solids and this network's gases, by rev-vdW-DF2's free energy at 300 °C.", "MoCl5": {"reaction": "3/2 Mo(s) + MoCl5(g) → 5/2 MoCl2(s)", "electronic energy, and free energy at 200, 300 and 400 °C with each gas at 1 bar, in eV": {"rev-vdW-DF2": [-3.11, -1.89, -1.65, -1.41], "r²SCAN+rVV10": [-3.41, -2.19, -1.95, -1.71], "optB88-vdW": [-3.35, -2.12, -1.88, -1.64], "RPBE": [-1.74, -0.52, -0.28, -0.04]}, "agreement": "The functionals agree on the sign at 300 °C, where they differ by up to 1.67 eV, or 116% of its mean size."}, "CH3OH": {"reaction": "5/2 Mo(s) + CH3OH(g) → Mo2C(s) + 1/2 MoO2(s) + 2 H2(g)", "electronic energy, and free energy at 200, 300 and 400 °C with each gas at 1 bar, in eV": {"rev-vdW-DF2": [-1.41, -2.13, -2.19, -2.26], "r²SCAN+rVV10": [-1.32, -2.03, -2.09, -2.16], "optB88-vdW": [-1.53, -2.25, -2.31, -2.38], "RPBE": [-0.63, -1.35, -1.41, -1.48]}, "agreement": "The functionals agree on the sign at 300 °C, where they differ by up to 0.90 eV, or 45% of its mean size."}}, "decomposition_in_the_gas": {"method": "Single points in Gaussian bases in our DFT code, on PBE0-D3(BJ) structures, for the single steps that a search with the learned potential OrbMol-v2 found likeliest. Saddles have transition-state theory's rates, and bonds that break without one a ceiling, from rejoining at every collision. The rates are for 10 Pa of the vapour in 100 Pa of N2, and are forward ones alone, so less is lost where the products rejoin. Surfaces, chains and routes of several steps aren't counted, and can be far faster. Against 5 measured rates of silanes' and aluminium alkyls' eliminations at high pressure, the rates were off by a mean factor of 18.1 in ωB97M-V, 19.8 in PBE0-D3(BJ) and 86.0 in r²SCAN-D4. As free-energy barriers, in ωB97M-V, 8 differences between them of over 0.2 eV (0.68 on average) were 29% off, and 100% had the right sign. So ωB97M-V missed our pass mark (tenfold, with differences under 50% off and 85% right in sign). No transition metal's rate was checked, nor the slowing at low pressure. These rates aren't in the simulation.", "MoCl5": {"fastest_at_400_°C": "MoCl5 → MoCl4 + Cl", "log10 of a ceiling on the calculated channels' forward rate per second at 200, 300 and 400 °C": {"ωB97M-V": [-2.2, 0.4, 2.0], "PBE0-D3(BJ)": [-3.7, -0.8, 1.1], "r²SCAN-D4": [-5.9, -2.4, -0.1], "ωB97M(2)": [-4.0, -1.0, 0.9], "CCSD(T)": [-3.0, -0.3, 1.5]}}, "CH3OH": {"fastest_at_400_°C": "CH3OH → CH3 + OH", "log10 of a ceiling on the calculated channels' forward rate per second at 200, 300 and 400 °C": {"ωB97M-V": [-27.2, -20.1, -15.0], "PBE0-D3(BJ)": [-26.3, -19.3, -14.4], "r²SCAN-D4": [-24.5, -17.9, -13.2], "ωB97M(2)": [-27.5, -20.3, -15.2], "CCSD(T)": [-26.8, -19.7, -14.8]}}}}, "simulated_growth": {"about": "Simulated every 25 °C. Growth is the metal's atoms a nm² in the last cycle, and counts from 0.15. It's unlimited, as in chemical vapour deposition, if it's over 30 or if a dose of the precursor by itself still deposits over a quarter as much after 200 to 1,900 s of it, on the shared steps, which lack any traps or routes that this cycle's add. That deposit may then still be changing, by tenfold or more. What one reactant deposits otherwise is named at about that share, and etching is a net loss of the metal. Such rates assume an endless supply of gas. Self-limited growth needn't be saturated, since the cycle may clear the residues that stop a reactant by itself. A window is where growth is self-limited, the metal's share of the deposit is within 9 at.% of the film's, the precursor doesn't go on depositing with its residues, and no foreign solid is named. One is named only if it's favoured at the end of every dose (in unlimited growth, of the precursor's), among the elements and the incomplete set of compounds, nearly all binary, that were calculated. The face also has to hold over one atom a nm² of each of its foreign elements, even if only in whole ligands, so a solid may be favoured within a window too. Of several, the one that gains most for each of its atoms is named, though another may be more stable. All four functionals put every checked deposition from a halide, a carbonyl or RuO4 too far uphill, by about half of its enthalpy's mean size, so a lack of growth, or etching, may be false even where they agree.", "doubt": "Near or below the simulated amounts of Cl*, DFT's layers rebuild the face or react, so their saturation is unsure, and a real face may go on reacting.", "rev-vdW-DF2": {"outcomes": {"50 to 325 °C": "no growth of Mo, with solid MoCl2 favoured", "350 °C": "etching, with solid MoC favoured", "375 °C": "etching, with solid Mo2C favoured", "400 to 425 °C": "etching, with solid C favoured", "450 to 650 °C": "etching, with solid MoC favoured"}, "°C": [100, 150, 200, 250, 300, 350, 400], "Mo in a cycle": [0, 0, 0, 0, 0, -1.8, -0.45], "Mo from the precursor alone": [0, 0, 0, 0, 0, -0.038, -2.7], "at_325_°C_where_the_cycles_give_no_growth": {"left_on_each_nm2": {"Cl*": 11, "Mo*": 0.62}}}, "r²SCAN+rVV10": {"outcomes": {"50 to 375 °C": "no growth of Mo, with solid MoCl2 favoured", "400 °C": "etching, with solid MoCl2 favoured", "425 to 650 °C": "etching, with solid MoC favoured"}, "°C": [100, 150, 200, 250, 300, 350, 400], "Mo in a cycle": [0, 0, 0, 0, 0, 0, -2.5], "Mo from the precursor alone": [0, 0, 0, 0, 0, 0, -0.015], "at_375_°C_where_the_cycles_give_no_growth": {"left_on_each_nm2": {"Cl*": 11, "Mo*": 0.47}}}, "optB88-vdW": {"outcomes": {"50 to 325 °C": "no growth of Mo, with solid MoCl2 favoured", "350 to 375 °C": "etching, with solid MoC favoured", "400 to 525 °C": "etching, with solid C favoured", "550 to 650 °C": "etching, with solid MoC favoured"}, "°C": [100, 150, 200, 250, 300, 350, 400], "Mo in a cycle": [0, 0, 0, 0, 0, -1.6, -0.67], "Mo from the precursor alone": [0, 0, 0, 0, 0, -0.031, -2.1], "at_325_°C_where_the_cycles_give_no_growth": {"left_on_each_nm2": {"Cl*": 11, "Mo*": 0.81}}}, "RPBE": {"outcomes": {"50 to 175 °C": "no growth of Mo, with solid MoCl2 favoured", "200 to 325 °C": "etching", "350 to 650 °C": "etching, with solid Mo2C favoured"}, "°C": [100, 150, 200, 250, 300, 350, 400], "Mo in a cycle": [0, 0, -2.0, -2.2, -2.6, -9.1, -2.2], "Mo from the precursor alone": [0, 0, -0.4, -2.0, -2.5, -12, -140], "still_changing_in_the_last_cycle": "350 to 525 °C", "at_175_°C_where_the_cycles_give_no_growth": {"left_on_each_nm2": {"Cl*": 7.6, "Mo*": 0.44}}}, "rev-vdW-DF2, if every adsorbate crowds every other": {"50 to 325 °C": "no growth of Mo, with solid MoCl2 favoured", "350 to 375 °C": "etching, with solid MoC favoured", "400 to 425 °C": "etching, with solid C favoured", "450 to 650 °C": "etching, with solid MoC favoured"}, "rev-vdW-DF2, if a metal atom can join or leave the film with one halogen, as at a kink": {"50 to 250 °C": "no growth of Mo, with solid MoCl2 favoured", "275 °C": "etching, with solid MoCl2 favoured", "300 to 325 °C": "etching, with solid MoC favoured", "350 to 425 °C": "etching, with solid C favoured", "450 to 650 °C": "etching, with solid MoC favoured"}}, "one_simulated_cycle": {"about": "Cycle 100 of rev-vdW-DF2's simulation at 400 °C, on each nm². Only the largest amounts are given.", "doses": [{"dose": "MoCl5", "gases_given_off_less_taken_up": {"MoCl4(g)": 60, "MoCl5(g)": -60, "Cl2(g)": 29}, "left_after_its_purge": {"C2*": 5.8, "Cl*": 1.8, "Mo*": 0.97}}, {"dose": "CH3OH", "gases_given_off_less_taken_up": {"H2(g)": 82, "CH3OH(g)": -43, "CO(g)": 40, "HCHO(g)": 2.8, "HCl(g)": 0.46, "MoCl4(g)": 0.34}, "left_after_its_purge": {"C2*": 5.8, "Mo*": 0.97}}]}, "simulated_window_up_to_400_°C": {"rev-vdW-DF2": "none", "r²SCAN+rVV10": "none", "optB88-vdW": "none", "RPBE": "none", "agreement": "No functional has one.", "rev-vdW-DF2, if every adsorbate crowds every other": "none", "rev-vdW-DF2, if a metal atom can join or leave the film with one halogen, as at a kink": "none"}}